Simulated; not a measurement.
{"formula": "WFeNi2", "space_group": "I4/mmm", "property": "optical response and colour of a metal", "method": {"name": "r²SCAN", "program": "dft", "known_error": "In our tests on 21 metals, its reflectance near 633 nm missed the measured one by 4 percentage points in the median, but by 19 to 28 in copper, TiN and AuAl₂, and in an earlier test by 38 in VN."}, "notes": ["The spectrum is that of independent particles, without local fields or spin–orbit coupling. The free electrons' damping isn't calculated, but taken as 0.1 eV. The transitions between bands are smeared by 0.1 eV, and their lifetimes, which would smooth peaks and dips, are left out.", "A reflectance is a flat surface's at normal incidence, and the colour is that of its mirror reflection in daylight. They and ε are means over polarisations. The film is free-standing and has that mean ε, and the sunlight is AM1.5G. The sphere is far smaller than the wavelength, and a value for a range is a mean over photon energy. The dip is the lowest clear local minimum from 390 to 750 nm, and its place is only rough.", "These are the figures of the magnetic order that is given, and can change much with that order. The plasma energy and colour can be far off if the moments are false.", "The lowest plasmon is taken as the first energy at which ε₁ rises through zero with an ε₂ under 2, or under 5 if that zero is sharp. The strongest peak of energy loss can lie far higher. Over 8 eV ε₁ often grazes zero, so the plasmon can be many eV wide, and another zero could have counted. Its energy hasn't been tested against measurement.", "The remaining notes are on the crystal's structure and ground state.", "r²SCAN puts the magnetic metals Cr, Fe and Co too low in energy beside many of their compounds, so one that has been made can seem unstable, most of all where that element is among its competing phases.", "r²SCAN can give a metal moments that are too large, or that the real one lacks, and can choose the wrong order."], "values": {"unscreened_plasma_energy_of_free_electrons_eV": 4.29, "least_unscreened_plasma_energy_over_polarisations_eV": 3.94, "polarisation_of_plasmon_and_onset": "across c", "lowest_plasmon_eV": 16.48, "interband_onset_eV": null, "reflectance_percent": {"450 nm": 59, "550 nm": 56, "633 nm": 57, "650 nm": 56}, "permittivity_at_633_nm": {"ε1": 10, "ε2": 31}, "dip_in_reflectance": {"wavelength_nm": 700, "reflectance_percent": 55}, "interband_ε2": {"0.5 eV": 56, "0.75 eV": 44, "1 eV": 35, "1.25 eV": 29, "1.5 eV": 28, "2 eV": 30, "3 eV": 29, "5 eV": 10}, "colour_CIELAB": {"L*": 80, "a*": 1, "b*": -2, "C*": 3}, "sunlight_absorbed_by_an_opaque_piece_percent": 41, "daylight_through_a_10_nm_film_percent": 14, "width_of_hyperbolic_range_eV": 0.0, "absorption_of_a_small_sphere_in_water_um2_per_um3": {"400 to 700 nm": 7.9, "700 to 1350 nm": 4.1}, "mean_interband_ε2_from_800_to_2500_nm": 37}, "structure": {"cell": {"a": 3.611, "c": 7.33}, "sites": [["W", "2a", 0, 0, 0], ["Fe", "2b", 0, 0, 0.5], ["Ni", "4d", 0, 0.5, 0.25]], "relaxed_in": "r²SCAN", "starting_structure": "a calculated one from the Alexandria database"}, "ground_state": {"method": "r²SCAN", "program": "dft", "energy_above_hull_meV_per_atom": 156, "magnetic_order": "ferromagnetic"}, "notes_on_the_results": {"notes": ["The free electrons' plasma energy is 4.29 eV (4.5 across c and 3.9 along c). The plasmon is given for light polarised across c, where the crystal conducts best. That polarisation's ε₁ first rises through zero at 0.97 eV, but with an ε₂ of 41 that is too damped to count as a plasmon. The lowest zero that is sharp, or has little loss, is the plasmon at 16.48 eV.", "For light polarised across c, the ε₂ of the transitions between bands is already over 1 at 0.3 eV, the lowest energy that is looked at, so no onset is given. A clear window, in which it stays under 1 just above the plasmon, is looked for only where the plasmon lies under 5 eV.", "At 633 nm, depending on the polarisation, it reflects 59% across c and 52% along c, a contrast of 7 points.", "The absorption of a small sphere of it in water has no strong, clear peak between 0.5 and 5 eV, but rises to 46 μm² per μm³ by 5 eV. The sphere's plasmon needs ε₁ near −3.5 and a small ε₂.", "From 2.68 eV to 3.32 eV, ε₁ is negative for one polarisation and positive for another. But to count as hyperbolic it has to be larger in size than ε₂ in both, and no such range is 0.05 eV wide. Within that stretch it comes nearest at 3.09 eV, where ε is −4.7 + 30i across c and 5.1 + 31i along c."]}, "run_times": {"this_property": ["r²SCAN single point with independent-particle optics (4 atoms, 4,800 k-points, 72 bands, k·p interpolation between the k-points, spin-polarised): 3.7 min on 4 vCPUs (AMD EPYC)."]}}